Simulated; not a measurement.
{"material": "amorphous B₆₇H₂₇C₆ at 2.210 g/cm³", "family": "covalent amorphous films", "design": {"base": "B", "second": "H", "second_percent": 27, "third": "C", "third_percent": 6, "fourth": null, "fourth_percent": 0, "packing": 102}, "nominal_atomic_percent": {"B": 67.0, "C": 6.0, "H": 27.0}, "method": "One cell of this glass, which learned potentials quenched from the melt and DFT then relaxed. One cell's values scatter about the glass's. Springs hindered gas molecules from forming while it was hot, and where there is Si they also hinder any O from bonding to C or H. The density is an input. So fast a quench leaves far more dangling bonds than a real film has, and the composition may really crystallise or unmix. VASP then calculated the cells in r²SCAN+rVV10 at one k-point, without spin. A cell counts as relaxed if no force is over 0.15 eV/Å. A learned potential proposes how the ions follow a strain or a field, and directions in which it slides are pinned. That can leave one cell's modulus a fifth too high. The moduli are Voigt's averages, an upper bound. Neighbours are counted within 0.4 Å of the sum of their covalent radii but not across four-membered rings, and their means are over the atoms other than hydrogen. The mean bond length averages each kind of bond's median, and leaves out bonds to hydrogen. The formation energy is from the elements' crystals and molecules, whose runs had their own cutoff and k-meshes, with no correction. The electrons' responses are plain r²SCAN's. The spectrum is of independent electrons on a finer mesh, with the empty bands raised by HSE06's shift. The index is at 633 nm, from ε∞ in a finite field, with that spectrum's dispersion. A defect's absorption can pull a cell's index below √ε∞.", "check_against_measurements": {"summary": "Against measurements on deposited films, at their measured densities, this method's mean error, and its root-mean-square error in a change, were: Young's modulus 15% high and 31% (9 cases, and 4 with no value); index 31% high and 76% (10 cases, and 7 with no value); dielectric constant κ 4% low and 23% (13 cases, and 1 with no value). Over amorphous materials of all sorts, they were 1% high and 2% for 50 bond lengths, and 1% high and 13% for 53 coordination numbers. The index did no better than predicting no change. No formation energy or thermal conductivity was compared.", "properties": {"Young's modulus": {"bar": "missed, with an error in a change of 31%, against a bar of 22% and 143% for predicting no change", "least_change_taken_as_resolved": "37%"}, "dielectric constant κ": {"bar": "missed, with an error in a change of 23%, against a bar of 15% and 40% for predicting no change", "least_change_taken_as_resolved": "27%"}, "mean bond length": {"bar": "missed, with an error in a change of 2.7% among films, against a bar of 2% and 22% for predicting no change", "least_change_taken_as_resolved": "4%"}, "mean coordination number": {"bar": "missed, with an error in a change of 13% (15% among films), against a bar of 10% and 69% for predicting no change", "least_change_taken_as_resolved": "17%"}}, "failed": {"refractive index": "an error in a change of 76%, against a bar of 3.5% and 18% for predicting no change"}}, "atoms_in_the_cell": {"B": 84, "C": 8, "H": 34}, "density_g_per_cm3": 2.21, "youngs_modulus_gpa": 294.335, "mean_coordination": 5.793, "mean_bond_length_angstrom": 1.749, "formation_energy_ev_per_atom": 0.212, "pressure_gpa": 14.62, "bulk_modulus_gpa": 184.101, "shear_modulus_gpa": 119.305, "failures": [], "structure_from_the_learned_potential": {"cubic_cell_side_angstrom": 9.206, "positions_angstrom": {"B": [[3.183, 1.496, 0.901], [4.62, 8.245, 4.832], [1.244, 5.573, 3.079], [1.842, 2.797, 3.136], [7.479, 5.804, 6.89], [8.447, 8.852, 7.937], [0.022, 7.23, 1.308], [6.383, 3.622, 2.344], [8.066, 3.971, 2.863], [6.711, 1.828, 9.014], [0.11, 1.644, 5.428], [6.515, 5.663, 0.148], [9.191, 0.796, 3.898], [6.388, 7.364, 0.106], [7.127, 5.285, 2.033], [1.417, 3.527, 8.432], [0.117, 0.766, 6.872], [0.425, 3.63, 0.69], [6.056, 0.487, 2.978], [6.338, 4.032, 5.206], [5.394, 3.754, 3.779], [9.027, 7.586, 5.558], [7.746, 1.675, 4.578], [6.924, 0.382, 5.474], [5.972, 8.238, 5.885], [4.19, 5.916, 1.837], [0.96, 2.055, 9.039], [4.556, 0.338, 3.759], [1.431, 0.891, 1.052], [4.018, 2.954, 3.423], [7.807, 6.39, 0.821], [0.543, 8.375, 6.905], [0.053, 5.99, 9.178], [2.89, 3.798, 6.611], [3.03, 3.973, 8.483], [9.035, 8.302, 4.042], [5.477, 5.384, 4.537], [1.563, 6.533, 0.527], [2.496, 5.675, 1.763], [1.79, 4.806, 0.348], [9.128, 1.933, 1.175], [6.309, 3.55, 8.145], [4.917, 7.857, 1.296], [4.879, 6.378, 0.335], [8.352, 5.576, 3.414], [5.415, 7.517, 7.379], [7.043, 3.061, 3.955], [8.459, 7.274, 7.193], [7.615, 0.153, 3.847], [7.841, 1.453, 6.303], [7.059, 5.65, 5.233], [6.829, 8.017, 3.169], [4.095, 8.57, 7.916], [3.848, 3.008, 0.457], [5.277, 5.73, 7.601], [4.084, 6.741, 8.054], [5.125, 8.097, 3.037], [0.75, 1.506, 2.627], [1.651, 4.157, 2.009], [0.833, 9.191, 5.33], [3.761, 5.053, 7.421], [5.444, 5.152, 2.798], [7.997, 4.379, 4.597], [2.418, 1.359, 2.37], [5.998, 3.018, 6.508], [4.953, 1.578, 0.505], [6.025, 7.145, 4.469], [4.77, 1.929, 6.059], [5.603, 3.173, 0.627], [6.96, 0.651, 7.62], [0.247, 3.189, 2.396], [5.29, 0.588, 5.234], [3.151, 2.946, 1.999], [6.997, 7.984, 7.777], [5.297, 0.733, 8.244], [7.367, 2.465, 7.491], [6.336, 1.781, 1.742], [4.276, 9.201, 0.42], [7.455, 8.044, 4.917], [1.606, 7.069, 2.179], [7.778, 6.888, 2.415], [0.151, 6.952, 3.05], [2.62, 2.276, 8.605], [5.388, 4.888, 1.157]], "C": [[7.659, 1.413, 0.998], [3.329, 1.188, 3.598], [2.514, 6.553, 4.796], [2.928, 2.35, 4.37], [6.614, 5.078, 7.949], [3.271, 2.451, 5.835], [1.846, 5.296, 4.45], [9.145, 5.891, 7.645]], "H": [[1.559, 8.031, 7.383], [0.564, 1.508, 7.893], [4.679, 1.487, 7.454], [8.379, 3.036, 7.684], [2.779, 6.641, 5.836], [8.728, 4.904, 7.303], [3.398, 6.606, 4.184], [3.703, 4.804, 6.173], [2.004, 9.171, 5.169], [6.306, 8.21, 1.026], [1.956, 7.437, 4.551], [2.085, 7.268, 8.978], [1.081, 5.0, 5.146], [1.414, 9.039, 0.572], [3.654, 8.069, 5.425], [2.583, 4.511, 4.415], [9.095, 8.354, 1.055], [0.313, 6.553, 5.364], [0.704, 3.64, 7.509], [8.891, 4.038, 5.279], [8.83, 8.971, 9.013], [5.187, 3.372, 7.541], [0.883, 5.872, 7.107], [2.798, 1.449, 7.813], [2.219, 8.045, 2.443], [2.628, 1.707, 6.302], [1.832, 4.201, 6.349], [3.328, 8.974, 7.117], [0.773, 2.601, 5.539], [3.003, 6.221, 7.537], [4.478, 5.598, 5.091], [7.746, 0.334, 1.069], [3.249, 8.765, 8.977], [8.605, 4.142, 0.364]]}}, "structure_relaxed_by_dft": {"cubic_cell_side_angstrom": 9.206, "positions_angstrom": {"B": [[3.159, 1.488, 0.921], [4.622, 8.143, 4.968], [1.274, 5.6, 3.065], [1.852, 2.824, 3.126], [7.481, 5.85, 6.867], [8.432, 8.84, 7.933], [0.042, 7.101, 1.255], [6.352, 3.626, 2.315], [8.05, 4.001, 2.826], [6.753, 1.853, 8.945], [0.08, 1.661, 5.397], [6.558, 5.714, 0.12], [9.154, 0.811, 3.875], [6.415, 7.45, 0.063], [7.092, 5.308, 1.996], [1.47, 3.495, 8.374], [0.038, 0.765, 6.847], [0.528, 3.688, 0.674], [5.95, 0.46, 3.049], [6.32, 4.025, 5.194], [5.373, 3.768, 3.778], [9.066, 7.584, 5.548], [7.71, 1.696, 4.522], [6.906, 0.42, 5.468], [6.037, 8.249, 5.942], [4.21, 5.996, 1.857], [0.91, 2.076, 8.997], [4.48, 0.252, 3.913], [1.387, 0.925, 1.044], [3.923, 3.036, 3.413], [7.803, 6.401, 0.815], [0.555, 8.387, 6.911], [0.048, 5.742, 9.195], [2.935, 3.839, 6.594], [3.077, 3.933, 8.449], [9.01, 8.284, 4.018], [5.456, 5.388, 4.536], [1.584, 6.443, 0.493], [2.514, 5.68, 1.787], [1.963, 4.767, 0.316], [9.093, 1.986, 1.175], [6.297, 3.584, 8.112], [4.707, 7.782, 1.488], [4.918, 6.464, 0.35], [8.287, 5.599, 3.421], [5.448, 7.578, 7.532], [7.019, 3.07, 3.894], [8.505, 7.241, 7.189], [7.562, 0.156, 3.84], [7.804, 1.562, 6.236], [7.05, 5.631, 5.23], [6.782, 7.997, 3.172], [4.082, 8.604, 7.972], [3.837, 2.999, 0.457], [5.257, 5.747, 7.679], [4.087, 6.774, 8.035], [5.056, 8.036, 3.165], [0.727, 1.539, 2.622], [1.723, 4.117, 1.956], [0.8, 9.194, 5.298], [3.78, 5.085, 7.429], [5.462, 5.162, 2.814], [7.972, 4.386, 4.561], [2.41, 1.344, 2.394], [5.975, 3.018, 6.493], [4.983, 1.537, 0.569], [6.048, 7.126, 4.54], [4.78, 1.889, 6.155], [5.58, 3.14, 0.643], [7.076, 0.717, 7.559], [0.255, 3.258, 2.362], [5.225, 0.495, 5.374], [3.117, 2.932, 1.988], [7.026, 7.939, 7.587], [5.327, 0.734, 8.235], [7.395, 2.526, 7.483], [6.283, 1.769, 1.856], [4.265, 9.174, 0.575], [7.467, 8.059, 4.938], [1.568, 7.053, 2.117], [7.731, 6.885, 2.384], [0.117, 6.938, 3.03], [2.617, 2.229, 8.612], [5.44, 4.896, 1.197]], "C": [[7.608, 1.467, 1.015], [3.27, 1.12, 3.663], [2.481, 6.519, 4.817], [2.974, 2.304, 4.426], [6.612, 5.118, 7.933], [3.278, 2.443, 5.886], [1.834, 5.261, 4.426], [9.175, 5.845, 7.634]], "H": [[1.595, 8.074, 7.362], [0.512, 1.5, 7.862], [4.628, 1.523, 7.57], [8.403, 3.096, 7.711], [2.747, 6.537, 5.863], [8.741, 4.908, 7.189], [3.362, 6.605, 4.207], [3.886, 4.739, 6.212], [1.977, 9.197, 5.139], [6.695, 8.391, 0.71], [1.924, 7.411, 4.61], [2.03, 7.198, 8.919], [1.059, 4.926, 5.093], [1.329, 9.046, 0.617], [3.705, 7.852, 5.596], [2.606, 4.507, 4.415], [9.096, 8.157, 0.792], [0.325, 6.536, 5.356], [0.777, 3.626, 7.442], [8.878, 4.028, 5.221], [8.765, 9.091, 9.004], [5.192, 3.395, 7.527], [0.929, 5.862, 7.119], [2.809, 1.394, 7.833], [2.165, 8.045, 2.374], [2.581, 1.727, 6.327], [1.937, 4.358, 6.326], [3.352, 9.0, 7.138], [0.81, 2.579, 5.508], [2.991, 6.216, 7.577], [4.434, 5.624, 5.032], [7.728, 0.385, 1.118], [3.294, 8.686, 9.013], [8.753, 4.444, 0.366]]}}, "run_times": ["melt and quenches on learned NEPs in LAMMPS, and an anneal on PET-MAD-S 1.6, 6 runs (121 to 126 atoms): 6,567 to 9,365 s each on 4 vCPUs (AMD EPYC).", "r²SCAN+rVV10 relaxation in VASP, 6 runs (121 to 126 atoms): 470 to 808 s each on 16 vCPUs (AMD EPYC, Intel Xeon).", "r²SCAN response to a field in VASP, 4 runs (121 to 124 atoms): 704 to 1,126 s each on 16 vCPUs (AMD EPYC, Intel Xeon).", "r²SCAN+rVV10 force constants in VASP, 4 runs (121 to 124 atoms): 552 to 822 s each on 16 vCPUs (AMD EPYC).", "r²SCAN+rVV10 elastic constants in VASP, 6 runs (121 to 126 atoms): 513 to 1,199 s each on 16 vCPUs (AMD EPYC, Intel Xeon).", "HSE06 levels in VASP, 4 runs (121 to 124 atoms): 38 to 62 s each on 16 vCPUs (AMD EPYC, Intel Xeon).", "r²SCAN optical spectrum in VASP, 4 runs (121 to 124 atoms): 198 to 285 s each on 16 vCPUs (AMD EPYC, Intel Xeon)."]}